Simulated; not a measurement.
{"material": "P6₃mc MoN(10-10) on Cmcm TiSi₂(010)", "family": "joints between two conductors", "design": {"substrate": "TiSi2 Cmcm", "film": "MoN", "fit": 1}, "method": "One abrupt interface between two stoichiometric slabs in vacuum, at 0 K, with the film strained to the substrate. Each crystal was relaxed beforehand in r²SCAN+rVV10 in VASP. The learned potential PET-MAD ranked its faces and endings, and with D3 chose the arrangement, and but for a ferromagnet set the film's thinning and inner displacements and each slab's far face, which DFT holds as they are. r²SCAN+rVV10 in our DFT code (PAW, 480 eV, dipole correction) relaxed up to 6 Å on each side of the interface, and the same atoms of each slab alone, for up to three pairs of endings. The values are those of the pair with the highest work of separation less what its two cuts cost in the potential.", "check_against_measurements": {"summary": "The works were compared with published values for 30 pairs. The 6 pairs of solid elements, whose values rest on estimated surface energies, were 0.27 J/m² off (root mean square), but the 24 of a metal on a carbide, nitride or boride, mostly measured as liquid drops and then raised by 28% (the median by which the solid metals' calculated surface energies exceed their liquids' measured surface tensions), were 1.3 J/m² too high on average, and their differences hardly beat predicting none (1.15 against 1.26 J/m²). The work functions of 41 faces, nearly all of elements, were 0.31 eV off, and 0.11 eV too low on average. Works between other compounds, and the distance, are unchecked. About a fifth of the library was added after this comparison: most of its magnets, ordered alloys and semimetals, every crystal of over 24 atoms, and those with Pr, Nd or a noble gas.", "properties": {"work of separation": {"bar": "missed, with an error in a change of 1.18 J/m², against a bar of 0.45 and 1.44 for predicting no change", "least_change_taken_as_resolved": "1.45 J/m²"}, "contact potential": {"bar": "missed, with an error in a change of 0.41 eV, against a bar of 0.30 and 0.82 for predicting no change", "least_change_taken_as_resolved": "0.45 eV"}}}, "known_limit": "Where a line on other endings gives only their values, their warnings weren't printed. Such an ending may have a field, charge in its bands, next to no gap or rearranged atoms, as about half of those in a test of junctions did.", "warnings": ["Nothing tests whether the two crystals would react, or whether this interface could be grown. Other faces, endings or oxygen contents can give very different values."], "substrate": {"formula": "TiSi2", "space_group": "Cmcm", "lattice_lengths_A": [3.522, 13.501, 3.563], "face": "(010)", "cells_in_the_ending": 1, "outer_planes_before_relaxing": "Ti, Si at 0.6 Å, Si at 2.2 Å, Ti at 2.8 Å", "bare_work_function_eV": 3.69}, "film": {"formula": "MoN", "space_group": "P6_3mc", "lattice_lengths_A": [5.733, 5.733, 5.637], "face": "(10-10)", "cells_in_the_ending": 1, "outer_planes_before_relaxing": "N₂, Mo₄ at 0.8 Å, N₂ at 1.7 Å, N₂ at 2.5 Å", "bare_work_function_eV": 4.71}, "fit": "2 cells of MoN(10-10) on 5 of TiSi₂(010), with [1-21-3] along [201], in 62.8 Å² and 156 atoms; the film is strained by −0.9% and −2.0% in the plane and +2.1% along its normal", "values": {"work_of_separation_J_per_m2": 3.43, "shortest_distance_across_A": 2.1, "contact_potential_eV": 1.02}, "standard_errors": {"work_of_separation_J_per_m2": 0.17, "contact_potential_eV": 0.28, "shortest_distance_across_A": 0.17}, "definitions": {"work_of_separation_J_per_m2": "The energy to part the interface into two relaxed slabs, with the film still strained.", "shortest_distance_across_A": "The shortest distance between an atom of the substrate and one of the film.", "contact_potential_eV": "The film's work function less the substrate's, on the bare faces that join.", "standard_errors": "Rough allowances for tied endings, a field in a slab or charge in r²SCAN's bands. They aren't statistical, and leave out the method's own error."}, "search": ["the learned potential PET-MAD, with D3's dispersion, relaxed 48 placings of 6 pairs of endings, and has a work of separation of 3.67 J/m² for this one", "TiSi₂ ends, before relaxing and in one cell of its face, in Ti, Si at 0.6 Å, Si at 2.2 Å, Ti at 2.8 Å", "MoN ends, before relaxing and in one cell of its face, in N₂, Mo₄ at 0.8 Å, N₂ at 1.7 Å, N₂ at 2.5 Å"], "other_endings": ["in the same DFT with MoN ending in another arrangement of the same planes, which ranks 0.01 J/m² behind: contact potential +1.02 eV and work of separation 3.43 J/m²", "in the same DFT with TiSi₂ ending in Si, Ti at 0.6 Å, Si₂ at 2.6 Å, which ranks 0.21 J/m² behind: contact potential +0.45 eV and work of separation 3.09 J/m²", "another pair of endings ties with the first, in this ranking or in the potential's alone, so its values could have come first"], "bonding": "shortest distance across 2.10 Å (N–Ti, the film's atom first); contacts within 1.17 times their covalent radii and 0.7 Å of both atoms' shortest: N–Ti 9.6 per nm² at 2.10–2.34 Å, Mo–Ti 12.7 per nm² at 2.61–3.31 Å, Mo–Si 8.0 per nm² at 2.62–2.96 Å", "structure": {"cell_A": [[-7.045, 3.563, 0.0], [-3.522, -7.127, 0.0], [0.0, 0.0, 40.32]], "symbols": "Si Si Ti Si Si Ti Si Si Ti Si Si Ti Si Si Ti Si Si Ti Si Si Ti Si Si Ti Si Si Ti Si Si Ti Si Si Ti Si Si Ti Si Si Ti Si Si Ti Si Si Ti Si Si Ti Si Si Ti Si Si Ti Si Si Ti Si Si Ti N N Mo Mo Mo Mo N N N N Mo Mo Mo Mo N N N N Mo Mo Mo Mo N N N N Mo Mo Mo Mo N N N N Mo Mo Mo Mo N N N N Mo Mo Mo Mo N N N N Mo Mo Mo Mo N N N N Mo Mo Mo Mo N N N N Mo Mo Mo Mo N N N N Mo Mo Mo Mo N N N N Mo Mo Mo Mo N N N N Mo Mo Mo Mo N N", "substrate_atoms": 60, "positions_from_the_learned_potential_A": [[-7.05, -2.67, 6.62], [-5.29, -0.88, 6.63], [-5.29, -2.67, 8.65], [-7.05, -0.89, 9.14], [-3.52, -2.67, 10.75], [-5.28, -0.89, 11.37], [-5.28, -2.67, 13.33], [-7.04, -0.9, 13.35], [-7.07, -2.68, 15.3], [-5.28, -1.07, 16.15], [-5.26, -2.57, 18.5], [-3.41, -0.78, 18.09], [-7.05, 0.89, 6.62], [-8.81, -4.45, 6.63], [-5.29, 0.89, 8.65], [-7.05, 2.67, 9.14], [-3.52, 0.89, 10.75], [-5.28, 2.67, 11.37], [-5.28, 0.88, 13.33], [-7.05, 2.67, 13.36], [-7.03, 0.85, 15.3], [-5.31, 2.63, 15.85], [-5.36, 0.88, 17.46], [-7.11, -4.54, 18.1], [-3.53, -2.67, 6.62], [-1.76, -0.88, 6.63], [-1.76, -2.67, 8.65], [-3.53, -0.89, 9.14], [-7.05, 0.89, 10.75], [-1.76, -0.89, 11.37], [-1.76, -2.67, 13.31], [-3.52, -0.88, 13.36], [-3.5, -2.66, 15.28], [-1.73, -0.86, 15.84], [-1.8, -2.62, 17.32], [-7.02, 2.64, 18.05], [-3.53, 0.89, 6.62], [-5.29, -4.45, 6.63], [-1.76, 0.89, 8.65], [-7.05, -4.45, 9.14], [-3.52, -6.24, 10.75], [-5.28, -4.45, 11.37], [-5.29, -6.22, 13.33], [-7.04, -4.46, 13.36], [-3.51, 0.9, 15.35], [-5.26, -4.26, 16.16], [-5.17, -6.23, 17.43], [-3.41, -4.53, 18.11], [-3.53, -6.23, 6.62], [-8.81, -0.88, 6.63], [-8.81, -2.67, 8.65], [-3.53, -4.45, 9.14], [-7.05, -2.67, 10.75], [-8.81, -0.89, 11.37], [-8.81, -2.67, 13.31], [-3.53, -4.45, 13.35], [-3.54, -6.21, 15.31], [-8.83, -0.89, 15.84], [-8.82, -2.73, 17.35], [-7.22, -0.79, 18.0], [-3.87, -6.52, 33.68], [-4.68, -3.83, 33.7], [-1.06, -1.18, 32.94], [-5.49, -5.52, 32.93], [-2.98, -4.76, 32.91], [-3.88, -2.04, 32.91], [-2.9, -0.26, 32.38], [-7.35, -4.73, 32.36], [-4.27, -5.17, 31.35], [-6.95, 2.83, 31.36], [-5.13, 1.99, 30.63], [-4.22, -0.73, 30.64], [-1.65, 0.2, 30.49], [-6.04, -4.31, 30.48], [-3.47, 1.04, 29.68], [-2.56, -1.62, 29.68], [-4.63, -3.8, 28.89], [-3.73, -6.47, 28.91], [-5.55, -5.62, 28.16], [-1.17, -1.13, 28.17], [-9.1, -3.8, 27.87], [-4.67, 0.61, 27.87], [-7.24, -4.68, 27.15], [-2.83, -0.24, 27.13], [-5.22, -2.51, 26.36], [-4.38, -5.21, 26.36], [-4.28, -0.67, 25.62], [-5.14, 1.91, 25.64], [-6.05, -4.24, 25.35], [-1.61, 0.13, 25.33], [-7.91, -3.44, 24.61], [-3.44, 1.06, 24.62], [-3.68, -6.46, 23.83], [-4.61, -3.81, 23.85], [-1.17, -1.11, 23.07], [-5.52, -5.66, 23.07], [-2.93, -4.66, 22.82], [-3.75, -2.11, 22.88], [-2.9, -0.24, 22.16], [-7.2, -4.68, 22.12], [-4.27, -5.21, 21.31], [-7.05, 2.8, 21.28], [-5.18, 2.01, 20.52], [-4.25, -0.78, 20.65], [-1.53, 0.31, 20.1], [-5.93, -4.32, 20.41], [-3.48, 1.04, 19.62], [-2.48, -1.52, 19.76], [-5.63, -1.18, 33.68], [-6.45, 1.52, 33.7], [-6.34, -2.96, 32.94], [-7.25, -0.18, 32.93], [-4.74, 0.59, 32.91], [-9.16, -3.82, 32.91], [-8.19, -2.04, 32.38], [-2.07, -2.94, 32.36], [-6.03, 0.18, 31.35], [-5.18, -2.51, 31.36], [-3.36, -3.35, 30.63], [-9.51, -2.51, 30.64], [-6.93, -1.59, 30.49], [-7.8, 1.04, 30.48], [-8.75, -0.74, 29.68], [-7.85, -3.4, 29.68], [-6.39, 1.54, 28.89], [-5.5, -1.13, 28.91], [-7.31, -0.28, 28.16], [-6.46, -2.91, 28.17], [-3.82, -2.01, 27.87], [-2.9, -4.73, 27.87], [-1.96, -2.9, 27.15], [-8.12, -2.02, 27.13], [-6.98, 2.83, 26.36], [-6.14, 0.13, 26.36], [-9.57, -2.46, 25.62], [-3.38, -3.44, 25.64], [-7.81, 1.11, 25.35], [-6.9, -1.66, 25.33], [-2.61, -1.65, 24.63], [-8.73, -0.73, 24.61], [-5.44, -1.12, 23.84], [-6.38, 1.53, 23.84], [-6.45, -2.9, 23.1], [-7.29, -0.32, 23.07], [-4.69, 0.71, 22.86], [-9.08, -3.89, 22.81], [-8.19, -2.04, 22.13], [-1.91, -2.91, 22.1], [-6.07, 0.16, 21.33], [-5.21, -2.53, 21.4], [-3.38, -3.26, 20.54], [-9.51, -2.62, 20.49], [-6.91, -1.6, 20.44], [-7.69, 0.94, 20.25], [-8.77, -0.78, 19.58], [-7.75, -3.46, 19.75]], "relaxed_positions_A": [[-7.05, -2.67, 6.62], [-5.29, -0.88, 6.63], [-5.29, -2.67, 8.65], [-7.05, -0.89, 9.14], [-3.52, -2.67, 10.75], [-5.28, -0.89, 11.37], [-5.28, -2.67, 13.35], [-7.03, -0.9, 13.37], [-7.07, -2.68, 15.32], [-5.28, -1.07, 16.25], [-5.23, -2.55, 18.67], [-3.4, -0.76, 18.18], [-7.05, 0.89, 6.62], [-8.81, -4.45, 6.63], [-5.29, 0.89, 8.65], [-7.05, 2.67, 9.14], [-3.52, 0.89, 10.75], [-5.28, 2.67, 11.37], [-5.28, 0.88, 13.36], [-7.04, 2.67, 13.36], [-7.03, 0.85, 15.34], [-5.3, 2.63, 15.92], [-5.38, 0.86, 17.55], [-7.14, -4.55, 18.17], [-3.53, -2.67, 6.62], [-1.76, -0.88, 6.63], [-1.76, -2.67, 8.65], [-3.53, -0.89, 9.14], [-7.05, 0.89, 10.75], [-1.76, -0.89, 11.37], [-1.76, -2.67, 13.34], [-3.53, -0.88, 13.37], [-3.51, -2.65, 15.3], [-1.73, -0.86, 15.9], [-1.82, -2.6, 17.41], [-7.02, 2.66, 18.13], [-3.53, 0.89, 6.62], [-5.29, -4.45, 6.63], [-1.76, 0.89, 8.65], [-7.05, -4.45, 9.14], [-3.52, -6.24, 10.75], [-5.28, -4.45, 11.37], [-5.29, -6.23, 13.35], [-7.04, -4.46, 13.38], [-3.52, 0.89, 15.38], [-5.27, -4.26, 16.24], [-5.16, -6.21, 17.5], [-3.39, -4.51, 18.15], [-3.53, -6.23, 6.62], [-8.81, -0.88, 6.63], [-8.81, -2.67, 8.65], [-3.53, -4.45, 9.14], [-7.05, -2.67, 10.75], [-8.81, -0.89, 11.37], [-8.8, -2.67, 13.34], [-3.53, -4.45, 13.36], [-3.53, -6.21, 15.34], [-8.83, -0.88, 15.92], [-8.81, -2.72, 17.42], [-7.26, -0.8, 18.08], [-3.82, -6.51, 33.81], [-4.63, -3.82, 33.84], [-1.01, -1.17, 33.08], [-5.44, -5.51, 33.07], [-2.93, -4.75, 33.04], [-3.83, -2.03, 33.05], [-2.85, -0.25, 32.51], [-7.3, -4.72, 32.49], [-4.22, -5.16, 31.49], [-6.89, 2.84, 31.49], [-5.07, 2.0, 30.77], [-4.17, -0.72, 30.78], [-1.6, 0.21, 30.62], [-5.99, -4.3, 30.62], [-3.42, 1.05, 29.81], [-2.51, -1.61, 29.81], [-4.58, -3.79, 29.02], [-3.68, -6.46, 29.05], [-5.5, -5.61, 28.29], [-1.12, -1.12, 28.3], [-9.05, -3.79, 28.0], [-4.61, 0.62, 28.01], [-7.19, -4.67, 27.29], [-2.78, -0.22, 27.26], [-5.17, -2.5, 26.49], [-4.33, -5.2, 26.49], [-4.23, -0.66, 25.75], [-5.09, 1.92, 25.77], [-6.0, -4.23, 25.48], [-1.56, 0.14, 25.46], [-7.85, -3.43, 24.75], [-3.39, 1.06, 24.76], [-3.68, -6.47, 23.94], [-4.55, -3.8, 23.97], [-1.11, -1.16, 23.21], [-5.51, -5.58, 23.22], [-2.88, -4.71, 22.96], [-3.73, -2.05, 22.99], [-2.81, -0.22, 22.29], [-7.21, -4.69, 22.25], [-4.26, -5.18, 21.43], [-6.99, 2.79, 21.42], [-5.13, 2.03, 20.69], [-4.18, -0.77, 20.78], [-1.48, 0.3, 20.17], [-5.91, -4.3, 20.5], [-3.47, 1.02, 19.7], [-2.44, -1.51, 19.88], [-5.58, -1.17, 33.81], [-6.39, 1.53, 33.84], [-6.29, -2.95, 33.08], [-7.2, -0.17, 33.07], [-4.69, 0.6, 33.04], [-9.11, -3.81, 33.05], [-8.14, -2.03, 32.51], [-2.02, -2.93, 32.49], [-5.98, 0.19, 31.49], [-5.13, -2.5, 31.49], [-3.31, -3.34, 30.77], [-9.46, -2.5, 30.78], [-6.88, -1.58, 30.62], [-7.75, 1.05, 30.62], [-8.7, -0.73, 29.81], [-7.8, -3.39, 29.81], [-6.34, 1.55, 29.02], [-5.44, -1.12, 29.05], [-7.26, -0.27, 28.29], [-6.41, -2.9, 28.3], [-3.77, -2.0, 28.0], [-2.85, -4.72, 28.01], [-1.91, -2.89, 27.29], [-8.07, -2.01, 27.26], [-6.93, 2.84, 26.49], [-6.09, 0.14, 26.49], [-9.52, -2.45, 25.75], [-3.32, -3.43, 25.77], [-7.76, 1.12, 25.48], [-6.85, -1.65, 25.46], [-2.54, -1.63, 24.77], [-8.67, -0.72, 24.76], [-5.44, -1.12, 23.95], [-6.33, 1.54, 23.96], [-6.39, -2.94, 23.23], [-7.29, -0.25, 23.18], [-4.64, 0.66, 22.98], [-9.04, -3.84, 22.93], [-8.11, -2.03, 22.26], [-1.93, -2.91, 22.23], [-6.0, 0.17, 21.41], [-5.19, -2.51, 21.54], [-3.36, -3.27, 20.67], [-9.49, -2.59, 20.65], [-6.88, -1.55, 20.56], [-7.69, 0.92, 20.47], [-8.77, -0.77, 19.67], [-7.74, -3.45, 19.87]], "largest_force_eV_per_A": 0.049}, "run_times": ["structure search with the learned potential PET-MAD and D3 (156 atoms): 468 s on 16 vCPUs (AMD EPYC).", "r²SCAN+rVV10 relaxation of a slab in our DFT code, 7 runs (60 to 156 atoms): 31 to 392 s each on 16 vCPUs (AMD EPYC).", "r²SCAN+rVV10 single point of a slab in our DFT code, 7 runs (60 to 156 atoms): 27 to 210 s each on 16 vCPUs (AMD EPYC)."]}